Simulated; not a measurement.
{"formula": "FeNb4S8", "space_group": "P6_3/mmc", "property": "band gap", "method": {"name": "HSE06, without phonons or spin–orbit coupling", "program": "dft", "known_error": "In our tests HSE06 left no gap in two magnets that are measured to have one of about 1 eV or more."}, "notes": ["The calculation keeps the crystal's symmetry, so it could miss a gap that needs orbitals or charges to order, or atoms to pair.", "The remaining notes are on the crystal's structure and ground state.", "Without a U, r²SCAN can turn an insulating sulfide or selenide with moments into a metal, as r²SCAN did GaV₄S₈ in our tests, though most such metals had no gap in HSE06 either.", "r²SCAN can give a metal moments that are too large, or that the real one lacks, and can choose the wrong order."], "caution": "The crystal's structure or ground state is in some doubt; see the notes after the results.", "structure": {"cell": {"a": 6.707, "c": 12.121}, "sites": [["Fe", "2a", 0, 0, 0], ["Nb", "2b", 0, 0, 0.25], ["Nb", "6h", 0.4946, 0.9892, 0.25], ["S", "4f", "1/3", "2/3", 0.1196], ["S", "12k", 0.1676, 0.3352, 0.6221]], "relaxed_in": "r²SCAN", "starting_structure": "a calculated one from the Materials Project"}, "values": {"band_gap_eV": 0.0}, "ground_state": {"method": "r²SCAN", "program": "dft", "energy_above_hull_meV_per_atom": 0, "band_gap_eV": 0.0, "magnetic_order": "antiferromagnetic"}, "notes_on_the_results": {"notes": ["The remaining notes are on the crystal's structure and ground state.", "Learned potentials relaxed some other structures of this formula and put them higher, and DFT didn't calculate them, so one may still be lower."]}, "run_times": {"this_property": ["HSE06 single point with band energies, 2 runs (52 atoms, 8 k-points, bands at 3 k-points, spin-polarised): 18 to 85 min each on 32 vCPUs (AMD EPYC).", "PBEsol+U single point, 4 runs (52 atoms, 4 k-points, spin-polarised): 31 to 86 s each on 4 vCPUs (AMD EPYC), summing to 4.3 min.", "PBEsol+U search for the lowest filling of the orbitals (52 atoms, 4 k-points, spin-polarised, light settings): 13 min on 16 vCPUs (AMD EPYC).", "Together these used 59 vCPU-hours."]}}